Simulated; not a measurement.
{"formula": "Ta2Pd3Se8", "space_group": "Pbam", "property": "point defect", "of": {"defect": "Br on Se's site", "site": ["Se", "4h", 0.0679, 0.3759, 0.5]}, "method": {"name": "r²SCAN supercell at one k-point, searched from several starting structures in PBEsol, corrected for its size, and set against HSE06's band edges", "program": "VASP 6.6.1, with our DFT code for the band edges and the permittivity, and pydefect 0.10.1 for the correction"}, "caution": "Some of these results are doubtful; see the notes after them.", "structure": {"cell": {"a": 11.053, "b": 15.456, "c": 3.583}, "sites": [["Pd", "2a", 0, 0, 0], ["Pd", "4g", 0.1406, 0.2782, 0], ["Ta", "4h", 0.2007, 0.8769, 0.5], ["Se", "4g", 0.0322, 0.8434, 0], ["Se", "4g", 0.2223, 0.9996, 0], ["Se", "4h", 0.0679, 0.3759, 0.5], ["Se", "4h", 0.2334, 0.7134, 0.5]], "relaxed_in": "r²SCAN", "starting_structure": "a calculated one from the Materials Project"}, "values": {"host_band_gap_eV": 1.24, "stable_charges": [1, 0], "transition_levels": [{"charges": "+1/0", "above_valence_band_eV": 0.84, "below_conduction_band_eV": 0.4}], "formation_energy_with_fermi_level_at_valence_band_top_eV": {"+1": -0.12, "0": 0.72, "-1": 2.23}, "formation_energy_with_fermi_level_in_mid_gap_eV": 0.5, "growth_for_these_energies": {"favours_the_defect": "most", "chemical_potentials_from_elements_at_0_K_eV": {"Br": -1.08, "Se": -0.75}, "in_equilibrium_with": ["Br₂ gas at 1000 K and 1 bar", "solid TaPd₅ from Alexandria", "solid TaSe₂ from the Materials Project"]}, "unpaired_electrons": {"+1": 0, "0": 1}, "capture_of_a_carrier": {"charge_before": 0, "captures": "hole", "zero_phonon_line_eV": 0.84, "relaxation_energy_eV": 0.07, "mean_phonon_energy_meV": null, "huang_rhys_factor": null, "classical_barrier_to_nonradiative_capture_eV": null, "emission_peak_if_radiative_eV": 0.77, "emission_width_at_300_K_eV": 0.14}}, "ground_state": {"method": "r²SCAN", "program": "our DFT code", "energy_above_hull_meV_per_atom": 0, "magnetic_order": "none"}, "notes_on_the_results": {"notes": ["Charges from +1 to −1 were calculated, in a supercell of 78 atoms whose images lie 10.7 Å apart. There, at one mean-value k-point, away from Γ, VASP relaxed twelve defect structures with PBEsol, and then, with r²SCAN, the best at each charge that the defect held. A relaxation stops, often at its first step in the second functional, once it is predicted to gain under 4 meV more in the first or 8 meV in the second, and that gain is counted. One that runs out of steps may have up to 50 meV left. The size correction (after Kumagai and Oba) uses a static permittivity of 11.5 to 17.7 by axis. Of three sites it is on the one that is lowest at a charge of +1, by 0.00 and 0.27 eV in PBEsol. Its other charges were started only there, and on another site its levels may differ. Of the four sites that Se has, only three were calculated.", "Aligned by the mean electrostatic potential, HSE06's valence-band top lies 0.27 eV below r²SCAN's, and its conduction-band bottom 0.18 eV above r²SCAN's, whose gap is 0.79 eV with the supercell's settings. These values leave out spin–orbit coupling, which narrows the ground state's gap by 0.02 eV. Unless it is said below, a deep level stays put while those edges move, so its depth changes by that edge's shift.", "No negative state was found to be stable in the gap (though the crossing (0/−1) lies only 0.27 eV inside the conduction band).", "At a charge of +1, it has 2 Pd at 2.56 Å and 1 Ta at 2.68 Å, where Se had 2 Pd at 2.48 Å and 1 Ta at 2.56 Å. At a charge of 0, with one unpaired electron and 40% of the atoms' spin on two Pd, it has 2 Pd at 2.61 Å and 1 Ta at 2.68 Å, where Se had 2 Pd at 2.48 Å and 1 Ta at 2.56 Å.", "At a charge of 0 the defect can capture a hole from the valence-band top, which frees 0.84 eV. The atoms then move, by 1.5 amu^½ Å in mass-weighted distance, and give 0.07 eV to phonons, so the emission peaks at 0.77 eV. They relax too little within the cell for the phonons' energy to be told from noise, but by a classical estimate the band is 0.14 eV wide at half its height at 300 K. As it came, that energy is 19 meV, for a Huang–Rhys factor of 3.8, which is only for information. The two states' parabolas cross 2.0 eV up, which is the classical barrier to capture without light. Any error in HSE06's gap passes into these energies. With so little relaxation the barrier can't be told from noise either. In our tests in GaN, this method's emission peaks were 0.15 to 0.9 eV too low.", "At a charge of −1 the extra electrons spread widely from each of the search's usual starting structures that settled in PBEsol, whose conduction band lies too low. So four distorted starting structures were relaxed again at a k-point where that band lies 0.41 eV higher. None gave a settled structure with those electrons localised in the gap. A DX centre isn't ruled out.", "These further numbers aren't settled. At a charge of 0 the search for a trapped electron found one that is bound by 0.42 eV, but only 19% of it lies on its leading atom. The distortion that traps the electron costs 0.11 eV, so that its light would peak at 0.70 eV.", "Br₂ is taken as no richer than at 1000 K and 1 bar, and all else is at 0 K. With the Fermi level less than 0.12 eV above the valence-band top its energy is below zero, so it would form until it had pushed the Fermi level back.", "At a charge of −1, where it isn't stable, the last carriers may be the band's own, which only so small a cell holds near the defect. Only the nearest neighbours are listed, so longer bonds may be left out.", "The remaining notes are on the crystal's structure and ground state.", "At its size, the gap in r²SCAN is typically 20 to 40% too narrow, by our tests, and can be under half the real one."], "on_the_method": {"known_error": "Twenty donors' levels were 0.15 eV from measured ones on average, but the seven deeper than 0.1 eV were 0.4 off and the worst 1.4; formation energies were 0.5 eV off for Schottky and Frenkel pairs, nearly all in halides, and a like calculation of neutral oxygen vacancies was 0.8 eV off."}}, "run_times": {"this_property": ["Our DFT code, r²SCAN single point (26 atoms, 20 k-points): 28 s on 4 vCPUs (AMD EPYC).", "Our DFT code, HSE06 single point with band energies (26 atoms, 24 k-points, bands at 5 k-points): 6.0 min on 32 vCPUs (AMD EPYC).", "Our DFT code, HSE06 single point (26 atoms, 24 k-points): 4.1 min on 32 vCPUs (AMD EPYC).", "Our DFT code, r²SCAN single point with band energies (26 atoms, 32 k-points, bands at 4 k-points): 44 s on 4 vCPUs (AMD EPYC).", "Our DFT code, r²SCAN DFPT Γ-point phonons, permittivity and Born charges with their ground state (26 atoms, 40 k-points, 144-point k-mesh for the density and further k-points of its own for the field's response): 18 s on one H100 GPU.", "pydefect, finite-size charge corrections, 18 runs: 2 to 4 s each on 4 vCPUs, summing to 44 s.", "Its runs, timed or not, include those on the perfect crystal, and any on an element, but not those behind its hull of competing phases."]}}